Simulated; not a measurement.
{"series": "the step X–H + HCl → X–Cl + H₂ (X is the site's own atom), at the dangling bonds in a stack of SiO₂ on strained Si₀.₇₅Ge₀.₂₅(110)", "what_changes": "the site", "about": "These values are gathered from the members' own records, and the series may have further members that aren't given here. A pair of members is compared in the methods that have both. The methods disagree on it if two put it in opposite orders, each by more than any stated margin, and it's otherwise too close to tell if one is within that margin. Signs are counted likewise. A percentage is null where the mean size is within the margin. Agreement between methods doesn't show that they're right.", "quantities": [{"quantity": "the barrier from the start, in eV", "methods_and_checks": ["Plane-wave PAW DFT, with waves that fade out about a cutoff of 510 eV and end at 561, the one k-point (¼, ¼, ¼) and 0.01 eV of Gaussian smearing. A learned potential proposed each route, and r²SCAN and HSE06 each relaxed its ends and its elastic band, unless a member's note says otherwise. The other hybrids are single points on HSE06's path, and the other functionals on r²SCAN's. Each member has its own lowest route, so the partner atoms can differ, as well as what the series changes. A route has a start and an end. Each is this route's own local minimum, with the reactants or the products side by side, and their lowest form can lie well under it. A site alone was relaxed once from the clean stack's structure, with no search for lower forms. Against 10 measured activation energies of H₂'s reaction with dangling bonds and of the H's loss, with zero-point terms, HSE06 was 0.35 eV off on average (16% of their size). That missed our marks, but beat predicting no change between like cases. The others' mean misses were: HISS 0.36 eV (17%), r²SCAN 0.39 eV (18%). At the Si and Ge of a channel, its barriers counted from H₂ in the gas were on average 0.33 eV too low (21%), and its energies to free an H atom 0.48 eV too high (18%). Some of the measured barriers count from H₂ dissolved in the oxide, which could move that first error by 0.1 eV (6%) either way. Those are all in Si, SiGe, SiC or SiO₂, and no other material's, passivant's or step's energy was checked."], "members": [{"member": "a dangling bond on Si, backed by three O, at H127, 4.3 Å into the amorphous SiO₂ from interface 2, strained Si₀.₇₅Ge₀.₂₅(110) under SiO₂", "note": "In HSE06 the program warned that an end may lie above its minimum, which would make the barrier from it too low. In r²SCAN another route's start, with the reactants placed otherwise, lies 0.53 eV under this one's, so the barrier from there is that much higher.", "HSE06": 1.01, "HISS": 1.16, "r²SCAN": 0.99, "r²SCAN+rVV10": 0.99, "RPBE": 0.88}, {"member": "a dangling bond on Si, backed by two O and one Si, at H123, 1.4 Å into the amorphous SiO₂ from interface 1, strained Si₀.₇₅Ge₀.₂₅(110) under SiO₂", "note": "In r²SCAN another route's end, with the products placed otherwise, lies 0.39 eV under this one's, so the barrier from there is that much higher.", "HSE06": 1.33, "HISS": 1.47, "r²SCAN": 1.27, "r²SCAN+rVV10": 1.27, "RPBE": 1.26}], "agreement": {"margin": 0.05, "all methods": {"on_each_member's_sign": {"agree": 2, "disagree": 0}, "on_each_pair's_order": {"agree": 1, "disagree": 0}}, "HISS against HSE06": {"on_each_member's_sign": {"agree": 2, "disagree": 0}, "on_each_pair's_order": {"agree": 1, "disagree": 0}, "mean_difference": 0.145, "mean_absolute_difference_as_percent_of_the_mean_size": 12.4, "mean_absolute_difference_in_changes_between_members_as_percent_of_their_mean_size": 3.1}, "r²SCAN against HSE06": {"on_each_member's_sign": {"agree": 2, "disagree": 0}, "on_each_pair's_order": {"agree": 1, "disagree": 0}, "mean_difference": -0.04, "mean_absolute_difference_as_percent_of_the_mean_size": 3.4, "mean_absolute_difference_in_changes_between_members_as_percent_of_their_mean_size": 12.5}, "r²SCAN+rVV10 against HSE06": {"on_each_member's_sign": {"agree": 2, "disagree": 0}, "on_each_pair's_order": {"agree": 1, "disagree": 0}, "mean_difference": -0.04, "mean_absolute_difference_as_percent_of_the_mean_size": 3.4, "mean_absolute_difference_in_changes_between_members_as_percent_of_their_mean_size": 12.5}, "RPBE against HSE06": {"on_each_member's_sign": {"agree": 2, "disagree": 0}, "on_each_pair's_order": {"agree": 1, "disagree": 0}, "mean_difference": -0.1, "mean_absolute_difference_as_percent_of_the_mean_size": 8.5, "mean_absolute_difference_in_changes_between_members_as_percent_of_their_mean_size": 18.7}}}, {"quantity": "the reverse barrier, in eV", "methods_and_checks": ["Plane-wave PAW DFT, with waves that fade out about a cutoff of 510 eV and end at 561, the one k-point (¼, ¼, ¼) and 0.01 eV of Gaussian smearing. A learned potential proposed each route, and r²SCAN and HSE06 each relaxed its ends and its elastic band, unless a member's note says otherwise. The other hybrids are single points on HSE06's path, and the other functionals on r²SCAN's. Each member has its own lowest route, so the partner atoms can differ, as well as what the series changes. A route has a start and an end. Each is this route's own local minimum, with the reactants or the products side by side, and their lowest form can lie well under it. A site alone was relaxed once from the clean stack's structure, with no search for lower forms. Against 10 measured activation energies of H₂'s reaction with dangling bonds and of the H's loss, with zero-point terms, HSE06 was 0.35 eV off on average (16% of their size). That missed our marks, but beat predicting no change between like cases. The others' mean misses were: HISS 0.36 eV (17%), r²SCAN 0.39 eV (18%). At the Si and Ge of a channel, its barriers counted from H₂ in the gas were on average 0.33 eV too low (21%), and its energies to free an H atom 0.48 eV too high (18%). Some of the measured barriers count from H₂ dissolved in the oxide, which could move that first error by 0.1 eV (6%) either way. Those are all in Si, SiGe, SiC or SiO₂, and no other material's, passivant's or step's energy was checked."], "members": [{"member": "a dangling bond on Si, backed by three O, at H127, 4.3 Å into the amorphous SiO₂ from interface 2, strained Si₀.₇₅Ge₀.₂₅(110) under SiO₂", "note": "In HSE06 the program warned that an end may lie above its minimum, which would make the barrier from it too low. In r²SCAN another route's start, with the reactants placed otherwise, lies 0.53 eV under this one's, so the barrier from there is that much higher.", "HSE06": 2.54, "HISS": 2.67, "r²SCAN": 2.51, "r²SCAN+rVV10": 2.5, "RPBE": 2.49}, {"member": "a dangling bond on Si, backed by two O and one Si, at H123, 1.4 Å into the amorphous SiO₂ from interface 1, strained Si₀.₇₅Ge₀.₂₅(110) under SiO₂", "note": "In r²SCAN another route's end, with the products placed otherwise, lies 0.39 eV under this one's, so the barrier from there is that much higher.", "HSE06": 1.62, "HISS": 1.74, "r²SCAN": 1.62, "r²SCAN+rVV10": 1.64, "RPBE": 1.54}], "agreement": {"margin": 0.05, "all methods": {"on_each_member's_sign": {"agree": 2, "disagree": 0}, "on_each_pair's_order": {"agree": 1, "disagree": 0}}, "HISS against HSE06": {"on_each_member's_sign": {"agree": 2, "disagree": 0}, "on_each_pair's_order": {"agree": 1, "disagree": 0}, "mean_difference": 0.125, "mean_absolute_difference_as_percent_of_the_mean_size": 6.0, "mean_absolute_difference_in_changes_between_members_as_percent_of_their_mean_size": 1.1}, "r²SCAN against HSE06": {"on_each_member's_sign": {"agree": 2, "disagree": 0}, "on_each_pair's_order": {"agree": 1, "disagree": 0}, "mean_difference": -0.015, "mean_absolute_difference_as_percent_of_the_mean_size": 0.7, "mean_absolute_difference_in_changes_between_members_as_percent_of_their_mean_size": 3.3}, "r²SCAN+rVV10 against HSE06": {"on_each_member's_sign": {"agree": 2, "disagree": 0}, "on_each_pair's_order": {"agree": 1, "disagree": 0}, "mean_difference": -0.01, "mean_absolute_difference_as_percent_of_the_mean_size": 1.4, "mean_absolute_difference_in_changes_between_members_as_percent_of_their_mean_size": 6.5}, "RPBE against HSE06": {"on_each_member's_sign": {"agree": 2, "disagree": 0}, "on_each_pair's_order": {"agree": 1, "disagree": 0}, "mean_difference": -0.065, "mean_absolute_difference_as_percent_of_the_mean_size": 3.1, "mean_absolute_difference_in_changes_between_members_as_percent_of_their_mean_size": 3.3}}}, {"quantity": "the reaction energy, in eV", "methods_and_checks": ["Plane-wave PAW DFT, with waves that fade out about a cutoff of 510 eV and end at 561, the one k-point (¼, ¼, ¼) and 0.01 eV of Gaussian smearing. A learned potential proposed each route, and r²SCAN and HSE06 each relaxed its ends and its elastic band, unless a member's note says otherwise. The other hybrids are single points on HSE06's path, and the other functionals on r²SCAN's. Each member has its own lowest route, so the partner atoms can differ, as well as what the series changes. A route has a start and an end. Each is this route's own local minimum, with the reactants or the products side by side, and their lowest form can lie well under it. A site alone was relaxed once from the clean stack's structure, with no search for lower forms. Against 10 measured activation energies of H₂'s reaction with dangling bonds and of the H's loss, with zero-point terms, HSE06 was 0.35 eV off on average (16% of their size). That missed our marks, but beat predicting no change between like cases. The others' mean misses were: HISS 0.36 eV (17%), r²SCAN 0.39 eV (18%). At the Si and Ge of a channel, its barriers counted from H₂ in the gas were on average 0.33 eV too low (21%), and its energies to free an H atom 0.48 eV too high (18%). Some of the measured barriers count from H₂ dissolved in the oxide, which could move that first error by 0.1 eV (6%) either way. Those are all in Si, SiGe, SiC or SiO₂, and no other material's, passivant's or step's energy was checked."], "members": [{"member": "a dangling bond on Si, backed by three O, at H127, 4.3 Å into the amorphous SiO₂ from interface 2, strained Si₀.₇₅Ge₀.₂₅(110) under SiO₂", "note": "In HSE06 the program warned that an end may lie above its minimum, which would make the barrier from it too low. In r²SCAN another route's start, with the reactants placed otherwise, lies 0.53 eV under this one's, so the barrier from there is that much higher.", "HSE06": -1.53, "HISS": -1.51, "r²SCAN": -1.52, "r²SCAN+rVV10": -1.5, "RPBE": -1.61}, {"member": "a dangling bond on Si, backed by two O and one Si, at H123, 1.4 Å into the amorphous SiO₂ from interface 1, strained Si₀.₇₅Ge₀.₂₅(110) under SiO₂", "note": "In r²SCAN another route's end, with the products placed otherwise, lies 0.39 eV under this one's, so the barrier from there is that much higher.", "HSE06": -0.29, "HISS": -0.28, "r²SCAN": -0.36, "r²SCAN+rVV10": -0.37, "RPBE": -0.28}], "agreement": {"margin": 0.05, "all methods": {"on_each_member's_sign": {"agree": 2, "disagree": 0}, "on_each_pair's_order": {"agree": 1, "disagree": 0}}, "HISS against HSE06": {"on_each_member's_sign": {"agree": 2, "disagree": 0}, "on_each_pair's_order": {"agree": 1, "disagree": 0}, "mean_difference": 0.015, "mean_absolute_difference_as_percent_of_the_mean_size": 1.6, "mean_absolute_difference_in_changes_between_members_as_percent_of_their_mean_size": 0.8}, "r²SCAN against HSE06": {"on_each_member's_sign": {"agree": 2, "disagree": 0}, "on_each_pair's_order": {"agree": 1, "disagree": 0}, "mean_difference": -0.03, "mean_absolute_difference_as_percent_of_the_mean_size": 4.4, "mean_absolute_difference_in_changes_between_members_as_percent_of_their_mean_size": 6.5}, "r²SCAN+rVV10 against HSE06": {"on_each_member's_sign": {"agree": 2, "disagree": 0}, "on_each_pair's_order": {"agree": 1, "disagree": 0}, "mean_difference": -0.025, "mean_absolute_difference_as_percent_of_the_mean_size": 6.0, "mean_absolute_difference_in_changes_between_members_as_percent_of_their_mean_size": 8.9}, "RPBE against HSE06": {"on_each_member's_sign": {"agree": 2, "disagree": 0}, "on_each_pair's_order": {"agree": 1, "disagree": 0}, "mean_difference": -0.035, "mean_absolute_difference_as_percent_of_the_mean_size": 4.9, "mean_absolute_difference_in_changes_between_members_as_percent_of_their_mean_size": 7.3}}}, {"quantity": "the top's height over the separated reactants, with the site neutral, any molecule in the gas and any carrier at the band edge of Si₀.₇₅Ge₀.₂₅, in eV", "methods_and_checks": ["Plane-wave PAW DFT, with waves that fade out about a cutoff of 510 eV and end at 561, the one k-point (¼, ¼, ¼) and 0.01 eV of Gaussian smearing. A learned potential proposed each route, and r²SCAN and HSE06 each relaxed its ends and its elastic band, unless a member's note says otherwise. The other hybrids are single points on HSE06's path, and the other functionals on r²SCAN's. Each member has its own lowest route, so the partner atoms can differ, as well as what the series changes. A route has a start and an end. Each is this route's own local minimum, with the reactants or the products side by side, and their lowest form can lie well under it. A site alone was relaxed once from the clean stack's structure, with no search for lower forms. Against 10 measured activation energies of H₂'s reaction with dangling bonds and of the H's loss, with zero-point terms, HSE06 was 0.35 eV off on average (16% of their size). That missed our marks, but beat predicting no change between like cases. The others' mean misses were: HISS 0.36 eV (17%), r²SCAN 0.39 eV (18%). At the Si and Ge of a channel, its barriers counted from H₂ in the gas were on average 0.33 eV too low (21%), and its energies to free an H atom 0.48 eV too high (18%). Some of the measured barriers count from H₂ dissolved in the oxide, which could move that first error by 0.1 eV (6%) either way. Those are all in Si, SiGe, SiC or SiO₂, and no other material's, passivant's or step's energy was checked."], "members": [{"member": "a dangling bond on Si, backed by three O, at H127, 4.3 Å into the amorphous SiO₂ from interface 2, strained Si₀.₇₅Ge₀.₂₅(110) under SiO₂", "note": "In HSE06 the program warned that an end may lie above its minimum, which would make the barrier from it too low. In r²SCAN another route's start, with the reactants placed otherwise, lies 0.53 eV under this one's, so the barrier from there is that much higher.", "HSE06": 2.3, "HISS": 2.31, "r²SCAN": 1.98, "r²SCAN+rVV10": 1.68, "RPBE": 2.87}, {"member": "a dangling bond on Si, backed by two O and one Si, at H123, 1.4 Å into the amorphous SiO₂ from interface 1, strained Si₀.₇₅Ge₀.₂₅(110) under SiO₂", "note": "In r²SCAN another route's end, with the products placed otherwise, lies 0.39 eV under this one's, so the barrier from there is that much higher.", "HSE06": 1.87, "HISS": 1.9, "r²SCAN": 1.58, "r²SCAN+rVV10": 1.3, "RPBE": 2.39}], "agreement": {"margin": 0.05, "all methods": {"on_each_member's_sign": {"agree": 2, "disagree": 0}, "on_each_pair's_order": {"agree": 1, "disagree": 0}}, "HISS against HSE06": {"on_each_member's_sign": {"agree": 2, "disagree": 0}, "on_each_pair's_order": {"agree": 1, "disagree": 0}, "mean_difference": 0.02, "mean_absolute_difference_as_percent_of_the_mean_size": 1.0, "mean_absolute_difference_in_changes_between_members_as_percent_of_their_mean_size": 4.7}, "r²SCAN against HSE06": {"on_each_member's_sign": {"agree": 2, "disagree": 0}, "on_each_pair's_order": {"agree": 1, "disagree": 0}, "mean_difference": -0.305, "mean_absolute_difference_as_percent_of_the_mean_size": 14.6, "mean_absolute_difference_in_changes_between_members_as_percent_of_their_mean_size": 7.0}, "r²SCAN+rVV10 against HSE06": {"on_each_member's_sign": {"agree": 2, "disagree": 0}, "on_each_pair's_order": {"agree": 1, "disagree": 0}, "mean_difference": -0.595, "mean_absolute_difference_as_percent_of_the_mean_size": 28.5, "mean_absolute_difference_in_changes_between_members_as_percent_of_their_mean_size": 11.6}, "RPBE against HSE06": {"on_each_member's_sign": {"agree": 2, "disagree": 0}, "on_each_pair's_order": {"agree": 1, "disagree": 0}, "mean_difference": 0.545, "mean_absolute_difference_as_percent_of_the_mean_size": 26.1, "mean_absolute_difference_in_changes_between_members_as_percent_of_their_mean_size": 11.6}}}, {"quantity": "the reaction energy between the separated reactants and products, in eV", "methods_and_checks": ["Plane-wave PAW DFT, with waves that fade out about a cutoff of 510 eV and end at 561, the one k-point (¼, ¼, ¼) and 0.01 eV of Gaussian smearing. A learned potential proposed each route, and r²SCAN and HSE06 each relaxed its ends and its elastic band, unless a member's note says otherwise. The other hybrids are single points on HSE06's path, and the other functionals on r²SCAN's. Each member has its own lowest route, so the partner atoms can differ, as well as what the series changes. A route has a start and an end. Each is this route's own local minimum, with the reactants or the products side by side, and their lowest form can lie well under it. A site alone was relaxed once from the clean stack's structure, with no search for lower forms. Against 10 measured activation energies of H₂'s reaction with dangling bonds and of the H's loss, with zero-point terms, HSE06 was 0.35 eV off on average (16% of their size). That missed our marks, but beat predicting no change between like cases. The others' mean misses were: HISS 0.36 eV (17%), r²SCAN 0.39 eV (18%). At the Si and Ge of a channel, its barriers counted from H₂ in the gas were on average 0.33 eV too low (21%), and its energies to free an H atom 0.48 eV too high (18%). Some of the measured barriers count from H₂ dissolved in the oxide, which could move that first error by 0.1 eV (6%) either way. Those are all in Si, SiGe, SiC or SiO₂, and no other material's, passivant's or step's energy was checked."], "members": [{"member": "a dangling bond on Si, backed by three O, at H127, 4.3 Å into the amorphous SiO₂ from interface 2, strained Si₀.₇₅Ge₀.₂₅(110) under SiO₂", "note": "In HSE06 the program warned that an end may lie above its minimum, which would make the barrier from it too low. In r²SCAN another route's start, with the reactants placed otherwise, lies 0.53 eV under this one's, so the barrier from there is that much higher.", "HSE06": -0.4, "HISS": -0.48, "r²SCAN": -0.64, "r²SCAN+rVV10": -0.83, "RPBE": 0.0}, {"member": "a dangling bond on Si, backed by two O and one Si, at H123, 1.4 Å into the amorphous SiO₂ from interface 1, strained Si₀.₇₅Ge₀.₂₅(110) under SiO₂", "note": "In r²SCAN another route's end, with the products placed otherwise, lies 0.39 eV under this one's, so the barrier from there is that much higher.", "HSE06": -0.22, "HISS": -0.28, "r²SCAN": -0.46, "r²SCAN+rVV10": -0.65, "RPBE": 0.12}], "agreement": {"margin": 0.05, "all methods": {"on_each_member's_sign": {"agree": 0, "disagree": 1, "too_close_to_tell": 1}, "on_each_pair's_order": {"agree": 1, "disagree": 0}}, "HISS against HSE06": {"on_each_member's_sign": {"agree": 2, "disagree": 0}, "on_each_pair's_order": {"agree": 1, "disagree": 0}, "mean_difference": -0.07, "mean_absolute_difference_as_percent_of_the_mean_size": 22.6, "mean_absolute_difference_in_changes_between_members_as_percent_of_their_mean_size": 11.1}, "r²SCAN against HSE06": {"on_each_member's_sign": {"agree": 2, "disagree": 0}, "on_each_pair's_order": {"agree": 1, "disagree": 0}, "mean_difference": -0.24, "mean_absolute_difference_as_percent_of_the_mean_size": 77.4, "mean_absolute_difference_in_changes_between_members_as_percent_of_their_mean_size": 0.0}, "r²SCAN+rVV10 against HSE06": {"on_each_member's_sign": {"agree": 2, "disagree": 0}, "on_each_pair's_order": {"agree": 1, "disagree": 0}, "mean_difference": -0.43, "mean_absolute_difference_as_percent_of_the_mean_size": 138.7, "mean_absolute_difference_in_changes_between_members_as_percent_of_their_mean_size": 0.0}, "RPBE against HSE06": {"on_each_member's_sign": {"agree": 0, "disagree": 1, "too_close_to_tell": 1}, "on_each_pair's_order": {"agree": 1, "disagree": 0}, "mean_difference": 0.37, "mean_absolute_difference_as_percent_of_the_mean_size": 119.4, "mean_absolute_difference_in_changes_between_members_as_percent_of_their_mean_size": 33.3}}}]}